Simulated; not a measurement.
{"formula": "ZrTe2", "space_group": "R-3m", "property": "plasma frequency and Fermi velocity", "method": {"name": "r²SCAN+rVV10", "program": "The DFT code and BoltzTraP2 26.3.1", "known_error": "In our tests on 28 metals, its plasma frequencies missed the measured ones by 13% in the median and were mostly too high, most of all in the magnets Fe and FeSn, at 1.7 and 2.6 times the measured."}, "notes": ["BoltzTraP2 interpolated the bands from 1524 irreducible k-points. The sums over the Fermi surface are at 300 K, without spin–orbit coupling. The plasma frequency is Drude's, unscreened. All electrons are taken to have one mean free path λ, which isn't calculated. Correlations that make electrons heavier are left out."], "structure": {"cell": {"a": 3.989, "c": 20.943}, "sites": [["Zr", "3a", 0, 0, 0], ["Te", "6c", 0, 0, 0.2487]], "relaxed_in": "r²SCAN+rVV10", "starting_structure": "a calculated one from the Alexandria database"}, "values": {"plasma_frequency_eV": 1.85, "rms_fermi_velocity_1e5_m_per_s": 4.67, "resistivity_times_mean_free_path_1e-16_ohm_m2": 72.0, "lowest_plasma_frequency_eV": 0.78, "highest_plasma_frequency_eV": 2.2, "resistivity_times_mean_free_path_along_best_axis_1e-16_ohm_m2": 52.9, "resistivity_times_mean_free_path_along_worst_axis_1e-16_ohm_m2": 258}, "ground_state": {"method": "r²SCAN+rVV10", "program": "dft", "energy_above_hull_meV_per_atom": 15, "magnetic_order": "none"}, "notes_on_the_results": {"notes": ["The plasma frequency is 2.20 eV in the ab plane and 0.78 along c, with a root mean square of 1.85. On their own k-mesh, these sums have 0.19 states per eV and atom at the Fermi level.", "The resistivity times λ is 52.9 × 10⁻¹⁶ Ω m² in the ab plane and 258 along c, with a harmonic mean of 72.0.", "The remaining notes are on the crystal's structure and ground state.", "The crystal's relaxation began in space group C2/m with 3 atoms in the primitive cell, and ended within 0.03 Å of the higher symmetry of space group R-3m.", "The crystal lies 15 meV per atom above another structure of this formula, one from the Materials Project in space group P-3m1.", "Spin–orbit coupling takes the ground state's density of states at the Fermi level from 0.19 to 0.23 per eV per atom."]}, "run_times": {"this_property": ["r²SCAN+rVV10 single point with band energies, 3 runs (3 atoms, 500 k-points): from 15 s to 16 s (both of those: bands at 320 k-points) on 4 vCPUs (AMD EPYC), summing to 47 s.", "r²SCAN+rVV10 single point with band energies, 2 runs (3 atoms, 500 k-points): 8 s (bands at 621 k-points) and 12 s (bands at 1,524 k-points) on 16 vCPUs (AMD EPYC).", "BoltzTraP2, band interpolation and Boltzmann transport, 3 runs (3 atoms, 4 bands): from 4 s (216 irreducible k-points) to 11 s (1,524 irreducible k-points) on 4 vCPUs (AMD EPYC), summing to 20 s.", "Together these used 9.8 vCPU-minutes."]}}